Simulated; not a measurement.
{"formula": "K2NaSbF6", "space_group": "P2_1/c", "property": "effective masses", "method": {"name": "r²SCAN without spin–orbit coupling or phonons, as the bare bands' conductivity masses, averaged over each edge's carriers at 300 K", "program": "The DFT code and BoltzTraP2 26.3.1", "known_error": "We have no test on bands as narrow as its holes', whose masses depend strongly on the functional, and whose real carriers often hop as small polarons, while in our tests the electrons' masses of 12 semiconductors were 8% off HSE06's."}, "notes": ["A carrier's mass is the harmonic mean over directions.", "The distance to the next band is the least at one k-point, among the states within 0.1 eV of the edge.", "Spin–orbit coupling on its heavy atoms can change the masses markedly.", "Spin–orbit coupling splits a degenerate valence top, and can make the holes' density-of-states mass lighter.", "Coordinates of k are in the reciprocal axes of the conventional cell.", "The remaining notes are on the crystal's structure and ground state.", "The gap of a halide in r²SCAN is typically 25 to 35% too narrow, by our tests.", "With spin–orbit coupling a gap in r²SCAN is usually too narrow, so it needn't be nearer the real one than the gap without."], "structure": {"cell": {"a": 6.117, "b": 6.242, "c": 10.578, "beta": 124.84}, "sites": [["K", "4e", 0.2369, 0.0447, 0.7487], ["Na", "2a", 0, 0, 0], ["Sb", "2d", 0.5, 0, 0.5], ["F", "4e", 0.1702, 0.2033, 0.4576], ["F", "4e", 0.2526, 0.7153, 0.4542], ["F", "4e", 0.3377, 0.0284, 0.2543]], "relaxed_in": "r²SCAN", "starting_structure": "a calculated one from the Alexandria database"}, "values": {"electron_mass_mₑ": 1.5, "electron_masses_by_direction_mₑ": {"at 19° from a": 1.3, "at 19° from the normal to the ab plane": 1.6, "along b": 1.6}, "electron_density_of_states_mass_mₑ": 2.6, "effective_density_of_conduction_states_at_300_K_per_cm3": 1e+20, "conduction_bottom_at": "zone-boundary point k = (0, 0.5, 0.5)", "distance_to_the_next_conduction_band_eV": 0.0, "hole_mass_mₑ": 7.9, "hole_masses_by_direction_mₑ": {"along b": 6.4, "at 13° from c": 8.1, "at 13° from the normal to the bc plane": 9.7}, "hole_density_of_states_mass_mₑ": 19, "effective_density_of_valence_states_at_300_K_per_cm3": 2.1e+21, "valence_top_at": "zone-boundary point k = (0.5, 0.5, 0)", "distance_to_the_next_valence_band_eV": 0.0}, "ground_state": {"method": "r²SCAN", "program": "dft", "energy_above_hull_meV_per_atom": 77, "magnetic_order": "none"}, "notes_on_the_results": {"notes": ["Two bands meet at the conduction bottom, to within 5 meV.", "Two bands meet at the valence top, to within 5 meV."]}, "run_times": {"this_property": ["r²SCAN single point with band energies, 6 runs (20 atoms, 36 k-points): from 6 s (bands at 48 k-points) to 14 s (bands at 320 k-points) on 16 vCPUs (AMD EPYC), summing to 62 s.", "r²SCAN single point with band energies (20 atoms, 36 k-points, bands at 1 k-point): 6 s on 4 vCPUs (AMD EPYC).", "BoltzTraP2, band interpolation and Boltzmann transport (20 atoms, 4 bands, 675 irreducible k-points): 18 s on 4 vCPUs (AMD EPYC).", "Together these used 18 vCPU-minutes."]}}